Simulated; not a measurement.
{"formula": "Pd12SnBi3", "space_group": "P4/mmm", "property": "plasma frequency and Fermi velocity", "method": {"name": "r²SCAN", "program": "The DFT code and BoltzTraP2 26.3.1", "known_error": "In our tests on 28 metals, its plasma frequencies missed the measured ones by 13% in the median and were mostly too high, most of all in the magnets Fe and FeSn, at 1.7 and 2.6 times the measured."}, "notes": ["BoltzTraP2 interpolated the bands from 1309 irreducible k-points. The sums over the Fermi surface are at 300 K, without spin–orbit coupling. The plasma frequency is Drude's, unscreened. All electrons are taken to have one mean free path λ, which isn't calculated. Correlations that make electrons heavier are left out."], "structure": {"cell": {"a": 4.08, "c": 16.282}, "sites": [["Pd", "1a", 0, 0, 0], ["Pd", "1b", 0, 0, 0.5], ["Pd", "2g", 0, 0, 0.2471], ["Pd", "4i", 0, 0.5, 0.1188], ["Pd", "4i", 0, 0.5, 0.3734], ["Sn", "1c", 0.5, 0.5, 0], ["Bi", "1d", 0.5, 0.5, 0.5], ["Bi", "2h", 0.5, 0.5, 0.2461]], "relaxed_in": "r²SCAN", "starting_structure": "a calculated one from the Alexandria database"}, "values": {"plasma_frequency_eV": 3.58, "rms_fermi_velocity_1e5_m_per_s": 3.37, "resistivity_times_mean_free_path_1e-16_ohm_m2": 15.2, "lowest_plasma_frequency_eV": 3.09, "highest_plasma_frequency_eV": 3.8, "resistivity_times_mean_free_path_along_best_axis_1e-16_ohm_m2": 13.2, "resistivity_times_mean_free_path_along_worst_axis_1e-16_ohm_m2": 21.8}, "ground_state": {"method": "r²SCAN", "program": "dft", "energy_above_hull_meV_per_atom": 21, "magnetic_order": "none"}, "notes_on_the_results": {"notes": ["The plasma frequency is 3.80 eV in the ab plane and 3.09 along c, with a root mean square of 3.58. On their own k-mesh, these sums have 0.73 states per eV and atom at the Fermi level.", "The resistivity times λ is 13.2 × 10⁻¹⁶ Ω m² in the ab plane and 21.8 along c, with a harmonic mean of 15.2."]}, "run_times": {"this_property": ["r²SCAN single point with band energies, 11 runs (16 atoms, 196 k-points): from 21 s (bands at 40 k-points) to 82 s (bands at 207 k-points) on 16 vCPUs, summing to 8.3 min.", "BoltzTraP2, band interpolation and Boltzmann transport, 5 runs (16 atoms, 10 bands): from 4 s (40 irreducible k-points) to 21 s (1,309 irreducible k-points) on 4 vCPUs (AMD EPYC), summing to 44 s.", "Together these used 2.3 vCPU-hours."]}}